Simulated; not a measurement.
{"material": "amorphous Zn₇₉In₂₁ oxide", "nominal_atomic_percent": {"In": 9.98, "O": 52.49, "Zn": 37.53}, "how_its_cells_were_made": "The learned potential PET-MAD-S 1.6 cooled 6 melts of about 100 atoms (starting temperature 2800 to 3200 K) at 61 to 180 K/ps, with its pressure corrected to DFT's, to 45% of their starting temperature, and then to 300 K in a few ps. VASP, in r²SCAN+rVV10 without spin, then relaxed each glass's atoms and volume at 0 K. Springs kept the hot anions from pairing. So fast a quench leaves more disorder than a real glass has, and the composition may really crystallise or unmix.", "cell": "Number 3 of 6. One cell's values scatter about the glass's.", "atoms_in_the_cell": {"In": 10, "O": 53, "Zn": 38}, "structure": {"method": "A learned potential's quench, last relaxed in r²SCAN+rVV10 by our DFT code.", "cubic_cell_side_angstrom": 10.829, "positions_angstrom": {"In": [[0.53, 4.22, 4.17], [2.52, 1.35, 4.06], [6.82, 7.78, 6.44], [8.16, 5.76, 3.57], [7.79, 7.53, 0.85], [6.51, 6.28, 9.21], [8.77, 4.31, 6.43], [3.61, 4.5, 4.64], [7.69, 0.31, 0.92], [9.6, 1.28, 3.98]], "O": [[5.61, 1.17, 8.11], [1.48, 7.39, 7.37], [0.15, 1.9, 8.75], [3.61, 0.83, 5.65], [9.78, 5.46, 4.89], [8.44, 6.89, 9.76], [7.41, 5.46, 1.65], [8.95, 8.09, 7.11], [8.0, 3.05, 7.91], [0.9, 5.51, 2.48], [8.32, 10.77, 7.93], [1.13, 3.45, 0.58], [5.86, 4.33, 9.65], [4.78, 6.76, 5.79], [4.46, 10.37, 10.71], [0.7, 0.32, 3.82], [0.15, 9.23, 9.47], [2.75, 8.87, 4.95], [3.91, 4.98, 0.71], [3.35, 0.15, 2.49], [1.95, 5.51, 5.33], [10.05, 3.08, 2.97], [3.31, 2.11, 10.01], [9.5, 0.64, 1.92], [6.0, 8.32, 8.38], [8.68, 10.35, 4.74], [7.24, 4.38, 4.9], [2.53, 3.28, 3.3], [6.63, 10.31, 2.51], [5.82, 7.3, 0.09], [7.19, 7.5, 4.36], [1.34, 2.9, 5.72], [7.2, 5.82, 7.26], [9.49, 2.24, 5.82], [6.52, 2.85, 2.01], [10.44, 5.13, 7.5], [4.35, 8.12, 2.42], [7.78, 1.92, 10.49], [2.4, 4.52, 8.68], [4.92, 5.32, 3.35], [2.95, 7.64, 10.21], [0.44, 10.49, 6.76], [8.21, 9.4, 10.8], [1.05, 0.63, 0.56], [10.66, 8.1, 4.71], [6.65, 1.55, 5.21], [3.34, 9.85, 8.07], [9.39, 4.17, 10.58], [0.45, 6.41, 10.34], [9.17, 7.44, 2.43], [1.17, 8.65, 1.94], [4.51, 3.7, 6.3], [5.94, 9.67, 5.99]], "Zn": [[4.07, 6.93, 0.87], [5.56, 4.57, 1.68], [1.48, 9.25, 7.97], [7.92, 1.44, 6.75], [8.84, 8.63, 3.94], [2.85, 7.17, 5.99], [7.89, 3.63, 0.85], [10.5, 6.94, 6.38], [0.27, 10.33, 1.97], [5.02, 1.87, 6.34], [9.27, 2.64, 9.33], [5.23, 7.18, 3.87], [6.47, 10.21, 7.96], [1.49, 4.42, 6.98], [9.4, 9.9, 6.56], [10.8, 5.05, 0.81], [3.01, 0.79, 0.66], [0.34, 1.62, 6.75], [2.43, 4.36, 1.69], [6.65, 10.56, 4.42], [1.56, 2.96, 9.61], [4.98, 9.88, 1.68], [0.22, 0.25, 9.68], [3.95, 0.61, 8.99], [0.95, 9.62, 5.09], [8.98, 8.76, 9.08], [6.49, 2.61, 9.1], [9.81, 5.69, 9.23], [3.99, 4.02, 9.78], [4.42, 8.74, 9.52], [5.83, 5.03, 6.22], [1.11, 8.17, 0.04], [6.72, 2.85, 3.85], [1.96, 6.38, 9.05], [3.98, 9.84, 6.17], [2.78, 9.1, 3.0], [0.3, 7.24, 3.03], [10.78, 2.18, 1.37]]}}, "density": {"method": "The volume that VASP's r²SCAN+rVV10 gave after the learned potential's quench.", "known_error": "It was 4% from the measured density (root mean square) in 45 oxide glasses and dense films.", "g_per_cm3": 5.86}, "thermal_conductivity": {"method": "Calculated by the harmonic theory of Allen and Feldman, in r²SCAN+rVV10 without spin, by our plane-wave PAW DFT code. That relaxed the cell's atoms again at its volume, to 0.003 eV/Å, and found its force constants by perturbation theory, at 500 eV and Γ. They were interpolated to 4×4×4 wavevectors, with the long-ranged forces of the Born charges. A mode's diffusivity sums its couplings to the others by the heat flux, and we gave that sum's delta function a Gaussian's standard deviation of 0.9 meV, which is four spacings of the lower half of the modes. The modes have Bose–Einstein statistics, and the structure is frozen at every temperature. Anharmonicity, the long free paths of sound waves, any electrons' heat and a film's interfaces are left out.", "known_error": "It usually reads low, and it failed its check on films. For about 55 bulk oxide glasses at room temperature, it gave a median 0.8 of the measured value, and 0.65 to 1.1 for eight in ten. About a quarter of those were measured as diffusivities, which we multiplied by our own heat capacities. For 19 oxide and nitride films the median was 0.8 too, but that range was 0.5 to 1.6, and it predicted the changes between one laboratory's films no better than assuming none. In–Zn and In–Ga–Zn oxides read 0.45 to 0.75, and no oxide of Hf or Zr could be checked. Other temperatures are nearly unchecked, and the cold values can be much lower still, as Si₃N₄'s was at 100 K.", "at_300_k_w_per_m_k": 0.773, "along_x_y_and_z_at_300_k_w_per_m_k": [0.683, 0.784, 0.852], "by_temperature_w_per_m_k": {"100 K": 0.468, "150 K": 0.594, "200 K": 0.678, "250 K": 0.735, "300 K": 0.773, "400 K": 0.818, "500 K": 0.842, "600 K": 0.856}}, "dielectric_response": {"method": "Perturbation theory in r²SCAN+rVV10 by our DFT code, on a shifted 2×2×2 mesh, with the ions' part from the harmonic modes at Γ. One soft mode can dominate that part in a cell.", "known_error": "These weren't themselves checked against measurements. In 356 oxide cells both constants were a median 2% above those of a method in VASP, whose static constant erred by about 25% against measured oxides. That one was 1.6 to 1.8 times too high for five of nine films with much La or Zr, and only 0.4 to 0.6 of the four highest measured constants, those of Nb₂O₅, SrTa₂O₆, LaLuO₃ and a bismuth borate.", "electronic_dielectric_constant": 4.44, "static_dielectric_constant": 13.7, "mean_born_charges_e": {"In": 3.11, "O": -2.08, "Zn": 2.09}}, "notes_on_the_results": {"remarks": ["1 of the 6 melts showed Bragg peaks at first, and ended amorphous only when cooled again, faster."]}, "run_times": ["r²SCAN+rVV10 relaxation, perturbation theory with a field and Allen–Feldman sums in our DFT code (101 atoms): 669 s on 16 vCPUs (AMD EPYC)."]}